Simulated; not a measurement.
{"series": "on hydroxylated α-Al₂O₃(0001), with 15.3 bridging OH per nm²: SiHCl₃ loses one Cl after another, the first as it arrives from the gas", "what_changes": "the number of ligands already lost", "about": "These values are gathered from the members' own records, and the series may have further members that aren't given here. A pair of members is compared in the methods that have both. The methods disagree on it if two put it in opposite orders, each by more than any stated margin, and it's otherwise too close to tell if one is within that margin. Signs are counted likewise. A percentage is null where the mean size is within the margin. Agreement between methods doesn't show that they're right.", "quantities": [{"quantity": "the barrier from the lowest earlier minimum on the surface to the saddle, in eV", "methods_and_checks": ["Plane-wave PAW DFT on slabs in the DFT code, with no zero-point terms. A learned potential proposed the structures, r²SCAN+rVV10 converged them, and any other method is a single point on those. This sort of step missed our check against measurements. Against 4 measured apparent activation energies, of silanes with silica's OH and of water with Al–CH₃, with zero-point terms added, r²SCAN+rVV10 was off by 0.27 eV on average (31% of their mean size), and too low in 2. On the same structures the error was 0.26 eV (30%) in HSE06-D3(BJ), 0.28 eV (33%) in rev-vdW-DF2, 0.48 eV (56%) in RPBE. Of 5 differences over 0.3 eV between those cases, r²SCAN+rVV10 had the right sign in 3, and was off by 0.45 eV (55%) on average. One reference was measured in supercritical CO₂, and one is our slope through two measured rates. No barrier of a metal precursor, or on a nitride, was checked. As a rough test of energies, one molecule's ligand exchanges in r²SCAN+rVV10 released this share of a whole cycle's measured heat, which includes the film's condensation: 72% for Al₂O₃. RPBE has no dispersion term, so can put a state that dispersion binds, as it does a large adsorbed molecule, far too high. The methods' agreement is therefore also counted without it."], "members": [{"member": "0", "r²SCAN+rVV10": 0.53, "HSE06-D3(BJ)": 0.48, "rev-vdW-DF2": 0.52, "RPBE": 0.91, "ωB97M-V": 0.54}, {"member": "1", "r²SCAN+rVV10": 0.48, "HSE06-D3(BJ)": 0.42, "rev-vdW-DF2": 0.44, "RPBE": 0.53, "ωB97M-V": 0.49}, {"member": "2", "note": "Only a part of the step has a saddle."}], "agreement": {"margin": 0.03, "all methods but RPBE": {"on_each_member's_sign": {"agree": 2, "disagree": 0}, "on_each_pair's_order": {"agree": 1, "disagree": 0}}, "all methods": {"on_each_member's_sign": {"agree": 2, "disagree": 0}, "on_each_pair's_order": {"agree": 1, "disagree": 0}}, "HSE06-D3(BJ) against r²SCAN+rVV10": {"on_each_member's_sign": {"agree": 2, "disagree": 0}, "on_each_pair's_order": {"agree": 1, "disagree": 0}, "mean_difference": -0.055, "mean_absolute_difference_as_percent_of_the_mean_size": 10.9, "mean_absolute_difference_in_changes_between_members_as_percent_of_their_mean_size": 20.0}, "rev-vdW-DF2 against r²SCAN+rVV10": {"on_each_member's_sign": {"agree": 2, "disagree": 0}, "on_each_pair's_order": {"agree": 1, "disagree": 0}, "mean_difference": -0.025, "mean_absolute_difference_as_percent_of_the_mean_size": 5.0, "mean_absolute_difference_in_changes_between_members_as_percent_of_their_mean_size": 60.0}, "ωB97M-V against r²SCAN+rVV10": {"on_each_member's_sign": {"agree": 2, "disagree": 0}, "on_each_pair's_order": {"agree": 1, "disagree": 0}, "mean_difference": 0.01, "mean_absolute_difference_as_percent_of_the_mean_size": 2.0, "mean_absolute_difference_in_changes_between_members_as_percent_of_their_mean_size": 0.0}, "RPBE against r²SCAN+rVV10": {"on_each_member's_sign": {"agree": 2, "disagree": 0}, "on_each_pair's_order": {"agree": 1, "disagree": 0}, "mean_difference": 0.215, "mean_absolute_difference_as_percent_of_the_mean_size": 42.6, "mean_absolute_difference_in_changes_between_members_as_percent_of_their_mean_size": 660.0}}}, {"quantity": "the largest rise on the whole way from the reactants to the products, any desorption included, in eV", "methods_and_checks": ["Plane-wave PAW DFT on slabs in the DFT code, with no zero-point terms. A learned potential proposed the structures, r²SCAN+rVV10 converged them, and any other method is a single point on those. This sort of step missed our check against measurements. Against 4 measured apparent activation energies, of silanes with silica's OH and of water with Al–CH₃, with zero-point terms added, r²SCAN+rVV10 was off by 0.27 eV on average (31% of their mean size), and too low in 2. On the same structures the error was 0.26 eV (30%) in HSE06-D3(BJ), 0.28 eV (33%) in rev-vdW-DF2, 0.48 eV (56%) in RPBE. Of 5 differences over 0.3 eV between those cases, r²SCAN+rVV10 had the right sign in 3, and was off by 0.45 eV (55%) on average. One reference was measured in supercritical CO₂, and one is our slope through two measured rates. No barrier of a metal precursor, or on a nitride, was checked. As a rough test of energies, one molecule's ligand exchanges in r²SCAN+rVV10 released this share of a whole cycle's measured heat, which includes the film's condensation: 72% for Al₂O₃. RPBE has no dispersion term, so can put a state that dispersion binds, as it does a large adsorbed molecule, far too high. The methods' agreement is therefore also counted without it."], "members": [{"member": "0", "r²SCAN+rVV10": 0.67, "HSE06-D3(BJ)": 0.68, "rev-vdW-DF2": 0.63, "RPBE": 1.13, "ωB97M-V": 0.54}, {"member": "1", "r²SCAN+rVV10": 0.64, "HSE06-D3(BJ)": 0.61, "rev-vdW-DF2": 0.55, "RPBE": 0.53, "ωB97M-V": 0.59}, {"member": "2", "note": "Its own record lists a doubt.", "r²SCAN+rVV10": 0.89, "HSE06-D3(BJ)": 0.9, "rev-vdW-DF2": 0.81, "RPBE": 0.73, "ωB97M-V": 0.88}], "agreement": {"margin": 0.03, "all methods but RPBE": {"on_each_member's_sign": {"agree": 3, "disagree": 0}, "on_each_pair's_order": {"agree": 2, "disagree": 1}}, "all methods": {"on_each_member's_sign": {"agree": 3, "disagree": 0}, "on_each_pair's_order": {"agree": 1, "disagree": 2}}, "HSE06-D3(BJ) against r²SCAN+rVV10": {"on_each_member's_sign": {"agree": 3, "disagree": 0}, "on_each_pair's_order": {"agree": 2, "disagree": 0, "too_close_to_tell": 1}, "mean_difference": -0.00333, "mean_absolute_difference_as_percent_of_the_mean_size": 2.3, "mean_absolute_difference_in_changes_between_members_as_percent_of_their_mean_size": 16.0}, "rev-vdW-DF2 against r²SCAN+rVV10": {"on_each_member's_sign": {"agree": 3, "disagree": 0}, "on_each_pair's_order": {"agree": 2, "disagree": 0, "too_close_to_tell": 1}, "mean_difference": -0.07, "mean_absolute_difference_as_percent_of_the_mean_size": 9.5, "mean_absolute_difference_in_changes_between_members_as_percent_of_their_mean_size": 20.0}, "ωB97M-V against r²SCAN+rVV10": {"on_each_member's_sign": {"agree": 3, "disagree": 0}, "on_each_pair's_order": {"agree": 2, "disagree": 0, "too_close_to_tell": 1}, "mean_difference": -0.0633, "mean_absolute_difference_as_percent_of_the_mean_size": 8.6, "mean_absolute_difference_in_changes_between_members_as_percent_of_their_mean_size": 48.0}, "RPBE against r²SCAN+rVV10": {"on_each_member's_sign": {"agree": 3, "disagree": 0}, "on_each_pair's_order": {"agree": 1, "disagree": 1, "too_close_to_tell": 1}, "mean_difference": 0.0633, "mean_absolute_difference_as_percent_of_the_mean_size": 33.2, "mean_absolute_difference_in_changes_between_members_as_percent_of_their_mean_size": 248.0}}}, {"quantity": "the reaction energy, in eV", "methods_and_checks": ["Plane-wave PAW DFT on slabs in the DFT code, with no zero-point terms. A learned potential proposed the structures, r²SCAN+rVV10 converged them, and any other method is a single point on those. This sort of step missed our check against measurements. Against 4 measured apparent activation energies, of silanes with silica's OH and of water with Al–CH₃, with zero-point terms added, r²SCAN+rVV10 was off by 0.27 eV on average (31% of their mean size), and too low in 2. On the same structures the error was 0.26 eV (30%) in HSE06-D3(BJ), 0.28 eV (33%) in rev-vdW-DF2, 0.48 eV (56%) in RPBE. Of 5 differences over 0.3 eV between those cases, r²SCAN+rVV10 had the right sign in 3, and was off by 0.45 eV (55%) on average. One reference was measured in supercritical CO₂, and one is our slope through two measured rates. No barrier of a metal precursor, or on a nitride, was checked. As a rough test of energies, one molecule's ligand exchanges in r²SCAN+rVV10 released this share of a whole cycle's measured heat, which includes the film's condensation: 72% for Al₂O₃. RPBE has no dispersion term, so can put a state that dispersion binds, as it does a large adsorbed molecule, far too high. The methods' agreement is therefore also counted without it."], "members": [{"member": "0", "r²SCAN+rVV10": -0.51, "HSE06-D3(BJ)": -0.66, "rev-vdW-DF2": -0.46, "RPBE": 0.3, "ωB97M-V": -0.6}, {"member": "1", "r²SCAN+rVV10": 0.51, "HSE06-D3(BJ)": 0.5, "rev-vdW-DF2": 0.42, "RPBE": 0.1, "ωB97M-V": 0.45}, {"member": "2", "note": "Its own record lists a doubt.", "r²SCAN+rVV10": 0.89, "HSE06-D3(BJ)": 0.9, "rev-vdW-DF2": 0.81, "RPBE": 0.4, "ωB97M-V": 0.88}], "agreement": {"margin": 0.03, "all methods but RPBE": {"on_each_member's_sign": {"agree": 3, "disagree": 0}, "on_each_pair's_order": {"agree": 3, "disagree": 0}}, "all methods": {"on_each_member's_sign": {"agree": 2, "disagree": 1}, "on_each_pair's_order": {"agree": 2, "disagree": 1}}, "HSE06-D3(BJ) against r²SCAN+rVV10": {"on_each_member's_sign": {"agree": 3, "disagree": 0}, "on_each_pair's_order": {"agree": 3, "disagree": 0}, "mean_difference": -0.05, "mean_absolute_difference_as_percent_of_the_mean_size": 8.9, "mean_absolute_difference_in_changes_between_members_as_percent_of_their_mean_size": 11.4}, "rev-vdW-DF2 against r²SCAN+rVV10": {"on_each_member's_sign": {"agree": 3, "disagree": 0}, "on_each_pair's_order": {"agree": 3, "disagree": 0}, "mean_difference": -0.04, "mean_absolute_difference_as_percent_of_the_mean_size": 11.5, "mean_absolute_difference_in_changes_between_members_as_percent_of_their_mean_size": 10.0}, "ωB97M-V against r²SCAN+rVV10": {"on_each_member's_sign": {"agree": 3, "disagree": 0}, "on_each_pair's_order": {"agree": 3, "disagree": 0}, "mean_difference": -0.0533, "mean_absolute_difference_as_percent_of_the_mean_size": 8.4, "mean_absolute_difference_in_changes_between_members_as_percent_of_their_mean_size": 5.7}, "RPBE against r²SCAN+rVV10": {"on_each_member's_sign": {"agree": 2, "disagree": 1}, "on_each_pair's_order": {"agree": 2, "disagree": 1}, "mean_difference": -0.03, "mean_absolute_difference_as_percent_of_the_mean_size": 89.5, "mean_absolute_difference_in_changes_between_members_as_percent_of_their_mean_size": 92.9}}}]}